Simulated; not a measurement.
{"formula": "C12H10Cl2N6S2Zn", "space_group": "C2/c", "property": "orbital make-up of the electronic states", "method": {"name": "r²SCAN+rVV10, with Löwdin's projections of the states", "program": "our DFT code", "known_error": "In our tests on 61 crystals, our DFT code and VASP agreed within 0.05 eV on a centre and 1 point on a share nine times in ten, but another choice of orbitals often changes a share by 10 to 60% of itself, and typically moves a centre by 0.1 eV, or by 0.3 for an early metal's d and 0.7 for a metal's p."}, "notes": ["Our DFT code projects the states on free atoms' orbitals, made orthogonal by Löwdin's method, and our own script averages over energy, so counts and shares are approximate.", "A shell's centre is the mean energy of the middle 80% of its filled states, over all its element's atoms, and its marks are the means around their 10% and 90% points. Its count includes its share of the bonds, so a formally empty shell has one too.", "In our tests against measurement (in arXiv:1505.05245 and arXiv:2007.11150), r²SCAN put the d states of Zn and Cd 1.6 to 3.2 eV too high.", "Energies are from the valence-band top, and states are counted down to −12 eV, or −17 for Zn 3d. A shell may have gaps between its marks, so its centre is a mean and needn't be a level. Weight in a distant band can pull a mark far out, and the centre too.", "The shares of the highest filled and the lowest empty state are means over any states that are degenerate with them. Those within 0.3 eV can differ, since a flatter band nearby can outweigh that state.", "The rest of the states lies in shells that aren't named, such as most elements' outer s, or in no orbital, as between the atoms. Most metals' empty p shells aren't projected on, so their neighbours' counts and shares take in part of that weight.", "The remaining notes are on the crystal's structure and ground state.", "In a crystal of molecules, the gap in r²SCAN+rVV10 was typically 35 to 45% narrower than by G₀W₀ in our tests."], "caution": "Some of these results are doubtful; see the notes after them.", "structure": {"cell": {"a": 27.252, "b": 4.584, "c": 12.326, "beta": 102.48}, "sites": [["Zn", "4e", 0, 0.0673, 0.25], ["C", "8f", 0.097, 0.0275, 0.1968], ["C", "8f", 0.0979, 0.2046, 0.1077], ["C", "8f", 0.1373, 0.0484, 0.2903], ["C", "8f", 0.1377, 0.4053, 0.1096], ["C", "8f", 0.1779, 0.2494, 0.2908], ["C", "8f", 0.1776, 0.4318, 0.1984], ["N", "8f", 0.0563, 0.1638, 0.7013], ["N", "8f", 0.1426, 0.1099, 0.8833], ["N", "8f", 0.213, 0.2375, 0.386], ["H", "8f", 0.0414, 0.2561, 0.6259], ["H", "8f", 0.067, 0.3271, 0.758], ["H", "8f", 0.0679, 0.1921, 0.0342], ["H", "8f", 0.1355, 0.4592, 0.5367], ["H", "8f", 0.2079, 0.4148, 0.6982], ["S", "8f", 0.1947, 0.0067, 0.9633], ["Cl", "8f", 0.0348, 0.3418, 0.3966]], "relaxed_in": "r²SCAN+rVV10", "starting_structure": "a measured one from the Crystallography Open Database"}, "values": {"filled_shells": {"Zn 3d": {"electrons_per_atom": 10.0, "centre_eV": -5.65, "lower_mark_eV": -6.4, "upper_mark_eV": -4.1}, "C 2p": {"electrons_per_atom": 2.7, "centre_eV": -5.18, "lower_mark_eV": -10.0, "upper_mark_eV": -1.0}, "N 2p": {"electrons_per_atom": 3.8, "centre_eV": -4.85, "lower_mark_eV": -9.3, "upper_mark_eV": -1.6}, "H 1s": {"electrons_per_atom": 0.6, "centre_eV": -6.35, "lower_mark_eV": -9.9, "upper_mark_eV": -3.7}, "S 3p": {"electrons_per_atom": 3.1, "centre_eV": -4.27, "lower_mark_eV": -8.5, "upper_mark_eV": -1.1}, "Cl 3p": {"electrons_per_atom": 5.7, "centre_eV": -1.88, "lower_mark_eV": -3.8, "upper_mark_eV": -1.4}}, "shares_within_0.3_eV_of_the_valence_band_top_percent": {"C 2p": 66, "N 2p": 27, "Cl 3p": 1, "S 3p": 1, "Zn 3d": 1, "the rest": 3}, "shares_within_0.3_eV_of_the_conduction_band_bottom_percent": {"N 2p": 40, "C 2p": 32, "S 3p": 22, "the rest": 5}, "shares_of_the_highest_filled_state_percent": {"C 2p": 66, "N 2p": 28, "Zn 3d": 1, "S 3p": 1, "the rest": 3}, "shares_of_the_lowest_empty_state_percent": {"N 2p": 40, "C 2p": 31, "S 3p": 23, "the rest": 5}}, "ground_state": {"method": "r²SCAN+rVV10", "program": "our DFT code", "energy_above_hull_meV_per_atom": 234, "magnetic_order": "none"}, "notes_on_the_results": {"notes": ["What a shell has below the lowest energy that is counted, as in the 2s bands of N, O and F, is left out, so its count can be short. That limit may run through a band here, so the marks and centres of C 2p may depend on it."]}, "run_times": {"this_property": ["Our DFT code, r²SCAN+rVV10 single point with density of states (66 atoms, 108 k-points, 720-point k-mesh for the density of states): 7.2 min on 16 vCPUs (Intel Xeon)."]}}